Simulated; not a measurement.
{"formula": "Ti2MnCoRh2Ga2", "space_group": "P-4m2", "property": "magnetic ordering temperature, exchange couplings and magnons", "method": {"name": "r²SCAN linear response, with a classical Monte Carlo", "program": "The DFT code and UppASD 6.0.2"}, "notes": ["The spins are turned slightly, with all the electrons free to relax, and the energy is mapped on E = −Σ J e·e over pairs of unit vectors, so a positive J favours parallel spins.", "In a ferrimagnet the Curie–Weiss temperature describes only the susceptibility far above the transition, and says little about the transition itself.", "The Curie–Weiss temperature is much rougher than an ordering temperature, and can have the wrong sign where couplings compete.", "A coupling's neighbours are the number of such pairs that an atom of its first site has, on average.", "An element's sites are numbered as they come in the structure.", "The remaining notes are on the crystal's structure and ground state.", "r²SCAN puts the magnetic metals Cr, Fe and Co too low in energy beside many of their compounds, so one that has been made can seem unstable, most of all where that element is among its competing phases.", "r²SCAN can give a metal moments that are too large, or that the real one lacks, and can choose the wrong order."], "structure": {"cell": {"a": 4.247, "c": 6.115}, "sites": [["Ti", "2g", 0, 0.5, 0.2591], ["Mn", "1a", 0, 0, 0], ["Co", "1c", 0.5, 0.5, 0.5], ["Rh", "1b", 0.5, 0.5, 0], ["Rh", "1d", 0, 0, 0.5], ["Ga", "2g", 0, 0.5, 0.7431]], "relaxed_in": "r²SCAN", "starting_structure": "a calculated one from the Open Quantum Materials Database"}, "values": {"curie_temperature_K": 607, "mean_field_temperature_K": 740, "curie_weiss_temperature_K": -208, "model_keeps_the_order": true, "magnon_bandwidth_meV": 287, "spin_wave_stiffness_meV_Å2": 1690, "exchange_stiffness_pJ_per_m": 10, "mean_spins_with_what_they_induce_μB": {"Mn": 3.33, "Co": 1.65}, "chief_couplings": [{"pair": "Mn–Mn", "distance_Å": 4.25, "neighbours": 4, "spins": "parallel", "J_meV": 5.6}, {"pair": "Mn–Mn", "distance_Å": 6.12, "neighbours": 2, "spins": "parallel", "J_meV": 13.9}, {"pair": "Co–Co", "distance_Å": 4.25, "neighbours": 4, "spins": "parallel", "J_meV": -2.4}, {"pair": "Co–Co", "distance_Å": 6.01, "neighbours": 4, "spins": "parallel", "J_meV": 8.6}, {"pair": "Co–Co", "distance_Å": 6.12, "neighbours": 2, "spins": "parallel", "J_meV": 10.1}, {"pair": "Mn–Co", "distance_Å": 4.29, "neighbours": 8, "spins": "opposed", "J_meV": -16.6}]}, "ground_state": {"method": "r²SCAN", "program": "dft", "energy_above_hull_meV_per_atom": 18, "magnetic_order": "ferrimagnetic"}, "notes_on_the_results": {"notes": ["In this calculation it is a metal. The moments on Ti (0.13 μB) and Rh1 (0.12 μB) count as induced, and not as spins. Induced moments are by Hirshfeld's partitioning.", "All of one atom's couplings add up to: Mn +197, Co +185 meV. In such a sum each counts as positive where it favours this order. The model fades them out between 12 and 24 Å, and each sum is of the faded ones, though the chief couplings are given whole. In the model, parallel spins lie 138 meV per spin above this order, with the structure held.", "In the model this order is stable against every small turn, so no spiral, canting or other order lies lower.", "The magnons are from linear spin-wave theory without anisotropy. Their stiffness is the geometric mean of three principal values that run from 1400 to 2600 meV Å². The higher magnons would be broadened by the electrons' spin flips.", "The response is on a k-mesh of 864 points, with a smearing of 0.1 eV.", "A metal's distant couplings converge slowly. In our test on 142 metals of up to 16 atoms, by the force theorem, a k-mesh 1.5 times as fine, with the couplings faded out by 36 Å, changed the mean-field temperature by a median 1%. It changed those stiffnesses and magnon speeds that we would give as values by a median 3%, and one in ten by over 14%, and it reversed the order's stability against small turns in 9 of the metals."]}, "run_times": {"this_property": ["r²SCAN single point (8 atoms, 150 k-points, spin-polarised, light settings): 5 s on 4 vCPUs (AMD EPYC).", "r²SCAN single point with exchange couplings (8 atoms, 864 k-points, spin-polarised): 9.1 min on 8 vCPUs (Intel Xeon).", "UppASD, classical Heisenberg Monte Carlo temperature scan with the model's ground state and spin waves (2 spins and 1,054 couplings per cell, supercells of some thousands of spins): 8.1 min on 2 vCPUs (AMD EPYC).", "Together these used 89 vCPU-minutes."]}}